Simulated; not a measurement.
{"formula": "C18H10N4O4Zn", "space_group": "P-1", "property": "band gap under pressure", "method": {"name": "r²SCAN+rVV10, from cells of slightly less and more volume with the shape and atoms relaxed, at 0 K", "program": "dft", "known_error": "In our tests of r²SCAN on nine mostly stiff crystals without moments, the gap's dE/d ln V was on average 1.0 eV from the measured one and its dE/dP 7 meV per GPa, though a soft crystal's error per GPa can be many times that."}, "notes": ["Its molecules, chains or layers are only weakly bound to one another, so the modulus, and any slope per GPa, is rough.", "The remaining notes are on the crystal's structure and ground state.", "The gap in r²SCAN+rVV10 is typically 20 to 30% too narrow, by our tests."], "caution": "Some of these results are doubtful; see the notes after them.", "values": {"gap_slope_with_pressure_meV_per_GPa": 14.3, "gap_slope_with_log_volume_eV": -0.29, "least_direct_gap_slope_with_log_volume_eV": -0.8, "hydrostatic_bulk_modulus_GPa": 20.3}, "structure": {"cell": {"a": 6.723, "b": 8.158, "c": 14.003, "alpha": 103.33, "beta": 97.67, "gamma": 95.42}, "sites": [["Zn", "2i", 0.1216, 0.5028, 0.403], ["C", "2i", 0.0048, 0.5962, 0.8065], ["C", "2i", 0.024, 0.0834, 0.518], ["C", "2i", 0.0232, 0.2022, 0.4525], ["C", "2i", 0.0392, 0.7175, 0.9868], ["C", "2i", 0.0765, 0.8294, 0.1533], ["C", "2i", 0.099, 0.0929, 0.8607], ["C", "2i", 0.1125, 0.6175, 0.9023], ["C", "2i", 0.1382, 0.2053, 0.0273], ["C", "2i", 0.1786, 0.327, 0.2078], ["C", "2i", 0.2371, 0.4351, 0.736], ["C", "2i", 0.2486, 0.2268, 0.1265], ["C", "2i", 0.2879, 0.5391, 0.9124], ["C", "2i", 0.3504, 0.4461, 0.829], ["C", "2i", 0.3901, 0.7866, 0.4066], ["C", "2i", 0.4222, 0.1492, 0.1462], ["C", "2i", 0.4391, 0.2813, 0.3193], ["C", "2i", 0.4835, 0.8236, 0.7569], ["C", "2i", 0.506, 0.9566, 0.4541], ["O", "2i", 0.0405, 0.8458, 0.6373], ["O", "2i", 0.0969, 0.3593, 0.4978], ["O", "2i", 0.3113, 0.7065, 0.4649], ["O", "2i", 0.3713, 0.733, 0.3151], ["N", "2i", 0.0687, 0.5067, 0.7251], ["N", "2i", 0.1453, 0.7352, 0.0778], ["N", "2i", 0.2062, 0.1094, 0.9495], ["N", "2i", 0.2746, 0.3539, 0.3017], ["H", "2i", 0.0651, 0.1353, 0.5976], ["H", "2i", 0.1483, 0.0153, 0.7966], ["H", "2i", 0.162, 0.8437, 0.2269], ["H", "2i", 0.2849, 0.3684, 0.6684], ["H", "2i", 0.3702, 0.5558, 0.9866], ["H", "2i", 0.3485, 0.8784, 0.7371], ["H", "2i", 0.4035, -0.0118, 0.5919], ["H", "2i", 0.4795, 0.0691, 0.0856], ["H", "2i", 0.4854, 0.3832, 0.8323], ["H", "2i", 0.5119, 0.3054, 0.3962]], "relaxed_in": "r²SCAN+rVV10", "starting_structure": "a measured one from the Crystallography Open Database"}, "ground_state": {"method": "r²SCAN+rVV10", "program": "dft", "energy_above_hull_meV_per_atom": 223, "band_gap_eV": 2.56, "magnetic_order": "none"}, "notes_on_the_results": {"notes": ["With 2% less and more volume (steps of 0.02 in ln V), and the shape and atoms relaxed, the pressure changes by +0.43 and −0.38 GPa, which is a bulk modulus of 20.3 GPa. Each 1% of volume changes a by 0.61%, b by 0.02% and c by 0.49%, and the angles too.", "The r²SCAN+rVV10 gap changes by +8 meV when squeezed and by −3 meV when stretched, so dE/d ln V is −0.29 eV and dE/dP is 14.3 meV per GPa. The two sides differ, so that slope is rough.", "The least direct gap changes by +16 meV when squeezed and by −16 meV when stretched, so its dE/d ln V is −0.80 eV and its dE/dP is 39.5 meV per GPa.", "A slope of under 1 eV in the volume is within the method's error, so even its sign is unsure.", "The remaining notes are on the crystal's structure and ground state.", "Its volume ends 8% smaller than in the measured structure from which it began. The calculation leaves out thermal and zero-point expansion."]}, "run_times": {"this_property": ["r²SCAN+rVV10 relaxation in a fixed cell, 11 runs (74 atoms, 64 k-points): from 62 s (1 step) to 5.3 min (10 steps) on 16 vCPUs, summing to 28 min.", "r²SCAN+rVV10 single point with band energies, 3 runs (74 atoms, 18 k-points): from 16 s (bands at 40 k-points) to 40 s (bands at 36 k-points) on 16 vCPUs, summing to 83 s.", "Together these used 7.9 vCPU-hours."]}}